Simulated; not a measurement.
{"formula": "RbTmTe4", "space_group": "P4/nbm", "property": "refractive index and optical absorption", "method": {"name": "r²SCAN+rVV10 by independent particles, moved to HSE06's gap, without excitons, local fields, phonons or spin–orbit coupling", "program": "our DFT code", "known_error": "We have no test with 4f electrons held in the core, and in our tests on 54 other crystals with direct gaps over 1.2 eV, it missed the refractive index measured below the gap by 3% on average."}, "notes": ["Local fields, which are strong in a molecule or a molecular ion, would lower the index most along its bonds, and can halve the birefringence. If p, d or f levels of Te form a band edge, spin–orbit coupling mixes them, which can brighten a weak or forbidden transition, though not one that parity forbids. The 4f electrons of Tm are held in the core, so every transition from or to them is missing, and the real crystal can absorb light below these onsets.", "The onsets share the error of HSE06's gap. In our tests on six semiconductors with 4f electrons in the core, HSE06's gap was narrower than the measured one, mostly an edge of absorption, by 0.35 eV on average and by up to 0.6.", "The remaining notes are on the crystal's structure and ground state.", "Tm is calculated as trivalent, with its 4f electrons held in the core, so their moment and levels are left out. Its PAW file is pslibrary's, regenerated with an added f projector that was set by agreement with VASP.", "Tm's empty 4f level may really lie below the conduction band, and narrow the gap.", "Without spin–orbit coupling, a narrow gap in r²SCAN+rVV10 of a compound of Sb, Te, Hg or Tl can be too wide as well as too narrow.", "The ground state's values with spin–orbit coupling are our DFT code's without it, plus the changes that VASP finds in r²SCAN, since our DFT code can't add it with our PAW files that hold 4f electrons in the core."], "caution": "Some of these results are doubtful; see the notes after them.", "structure": {"origin_choice": 2, "cell": {"a": 6.792, "c": 8.938}, "sites": [["Rb", "2a", 0.25, 0.25, 0], ["Tm", "2b", 0.25, 0.25, 0.5], ["Te", "8m", 0.104, 0.896, 0.2994]], "relaxed_in": "r²SCAN+rVV10", "starting_structure": "a calculated one from the Alexandria database"}, "values": {"refractive_index_at_long_wavelengths": 3.05, "electronic_permittivity": 9.33, "refractive_index_at_589_nm": 4.27, "refractive_index_at_589_nm_by_polarisation": {"across c": 4.91, "along c": 2.57}, "birefringence_at_long_wavelengths": 0.948, "birefringence_at_589_nm": 2.333, "abbe_number": null, "onset_of_direct_absorption_at_1_per_μm_eV": 1.89, "onset_above_band_gap_eV": 1.27, "onset_of_direct_absorption_at_10_per_μm_eV": 1.95, "direct_absorption_at_589_nm_per_μm": 14, "efficiency_of_an_ideal_solar_cell_0.5_μm_thick_by_direct_absorption_percent": 5.1}, "ground_state": {"method": "r²SCAN+rVV10", "program": "our DFT code", "energy_above_hull_meV_per_atom": 1, "magnetic_order_without_4f_moments": "none"}, "notes_on_the_results": {"notes": ["Every transition is moved up by 0.37 eV, which makes the least direct gap 1.56 eV, as in HSE06. The band gap in HSE06 is 0.61 eV, and without phonons nothing is absorbed between the two.", "The transition across r²SCAN+rVV10's least direct gap, at Γ, is forbidden or nearly so: its Kane energy 2|p|²/m is under 0.01 eV. The first transition at that point whose mean Kane energy is 1 eV or more lies 0.60 eV higher.", "Direct absorption that is under 1 per μm, but can still matter in a thick piece, begins at the least direct gap of 1.56 eV.", "The polarisations' onsets lie close together: their spread, from where one reaches 1 per μm to where all do, is 0.03 eV.", "Up to 9 eV, the mean ε₂, smoothed by 0.1 eV, has peaks of 10 at 2.4 eV, 13 at 3.1 eV, 9.7 at 4.0 eV and 8.6 at 5.6 eV.", "Light of 589 nm lies above the direct gap, so the index there is the real part of a complex one, which we haven't tested and which can change fast with the wavelength. The mean index doesn't rise from 656 nm to 486, where it is 4.06 and 3.28, so it has no Abbe number.", "Sunlight (AM1.5G) offers 61.7 mA/cm² above the band gap of 0.61 eV, of which a film 500 nm thick on a mirror, with no reflection at its front, absorbs 17.7 by direct transitions. With only the radiative loss of a perfect absorber with that gap, a film's efficiency would be 5.1%. With so indirect a gap a real film also absorbs with a phonon's help, as silicon does, and could be far more efficient.", "Spin–orbit coupling, which is left out, narrows the least direct gap by an estimated 0.07 eV, and may move the onsets by as much."]}, "run_times": {"this_property": ["Our DFT code, HSE06 single point with band energies (12 atoms, 32 k-points, bands at 1 k-point): 1.8 min on 16 vCPUs (Intel Xeon).", "Our DFT code, r²SCAN+rVV10 single point with independent-particle optics (12 atoms, 96 k-points, 48-point k-mesh for the optics, 165 bands, k·p interpolation between the k-points): 40 s on 4 vCPUs (AMD EPYC).", "Our DFT code, r²SCAN+rVV10 single point with independent-particle optics (12 atoms, 96 k-points, 1 k-point for the optics, 31 empty bands): 19 s on 4 vCPUs (AMD EPYC).", "Together these used 33 vCPU-minutes."]}}